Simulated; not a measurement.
{"material": "monolayer MoSi₂N₄ on HfSiS", "family": "contacts to monolayer semiconductors", "design": {"channel": "MoSi2N4", "contact": "HfSiS", "face": null}, "system": "monolayer MoSi₂N₄ on HfSiS", "channel": "MoSi₂N₄", "contact": "HfSiS", "contact_structure": "ZrSiS type", "contact_face": "(001)", "method": "One unstrained sheet on a slab of the contact, relaxed in r²SCAN+rVV10 by our DFT code, with 0.1 eV of Gaussian smearing, from a structure that the learned potential PET-MAD had chosen and relaxed. The free sheet's HSE06 band edges, with spin–orbit shifts from r²SCAN in VASP, are placed by the electrostatic potential at the sheet's innermost atoms. The values are the cells' weighted mean.", "check_against_measurements": {"summary": "Against published spectra of 18 monolayers on clean conductors (such as those of Bruix et al.), hole barriers were 0.20 eV off (root mean square, and 0.64 at worst), and the change from one channel to another 0.13 eV off, while three monolayer transistors' electron barriers (Xing et al. and Liu et al.) were 0.16 to 0.63 eV under the calculated ones. The change from one contact to another is much less sure: in those spectra it was 0.23 eV off, no better than predicting no change (0.20), and in devices, mostly of thicker flakes that were calculated as one sheet, it was 0.34 eV off against 0.42, a gain that rests on one laboratory's series, with only 5 of 14 large calculated changes measured at half their size or more. One more measured contact gave no result, as its relaxation didn't settle. A later comparison, with one spectrum each of MoSSe, WSSe, PtTe₂, phosphorene, arsenene and PbI₂ (such as that of Sakano et al.), was worse: their hole barriers were 0.38 eV off (0.73 for phosphorene), and a change of channel 0.41 eV, against 0.73 for predicting none. Beyond those, only the dichalcogenides of Mo and W, PtSe₂, InSe and GaSe were compared. The other properties, the metallic compounds and most of the other contacts weren't.", "properties": {"electron barrier": {"bar": "missed, with an error of 0.23 eV in a change of contact in spectra, against 0.20 for predicting no change, though it met the bar in devices and, over all the spectra, for a change of channel", "least_change_taken_as_resolved": "0.45 eV"}, "hole barrier": {"bar": "missed, with an error of 0.23 eV in a change of contact in spectra, against 0.20 for predicting no change, though it met the bar in devices and, over all the spectra, for a change of channel", "least_change_taken_as_resolved": "0.45 eV"}}, "failed": {"a barrier's change between two contacts, against spectra": "an error in a change of 0.23 eV, against a bar of 0.40 and 0.20 for predicting no change, though it beat that against devices"}}, "limits": "This is an ideal, clean and static contact to an undoped sheet, unlike a metal that is evaporated straight onto one. The free sheet's edges are moved rigidly, which leaves out the contact's screening of the gap and the mixing of their states. Barriers read from transistors can be far lower. Only pure Fe, Co and Ni have spin, and no charge density wave is looked for, though a contact's free top layer can relax into one. The sheet can shift one thin slab's work function by up to about 0.3 eV.", "definitions": "The electron barrier is the sheet's conduction edge less the Fermi level, and the hole barrier the Fermi level less its valence edge. The spacing is between the two facing planes of atoms. The work of separation parts the two without letting either relax.", "free_sheet": {"structure": "MoSi₂N₄ type (α₁)", "lattice_A": [2.889, 2.889], "ionisation_energy_eV": 5.873, "electron_affinity_eV": 3.496}, "values": {"electron_barrier_eV": 1.18, "hole_barrier_eV": 1.197, "work_function_of_slab_underside_eV": 4.746, "vacuum_level_change_on_adding_sheet_eV": -0.081, "rigid_work_of_separation_J_per_m2": 0.317, "spacing_between_outer_planes_A": 3.277}, "cells": [{"contact_thickness": "2 layers", "contact_strains": [0.0054, -0.0326], "area_A2": 36.15, "weight": 0.649, "values": {"electron_barrier_eV": 1.14, "hole_barrier_eV": 1.237, "work_function_of_slab_underside_eV": 4.7, "vacuum_level_change_on_adding_sheet_eV": -0.071, "rigid_work_of_separation_J_per_m2": 0.321, "spacing_between_outer_planes_A": 3.284}, "largest_force_eV_per_A": 0.019, "structure_from_learned_potential": {"cell_A": [[0.0, 5.004, 0.0], [-7.223, -2.502, 0.0], [0.0, 0.0, 38.65]], "symbols": ["Mo", "N", "Si", "N", "N", "Si", "N", "Mo", "N", "Si", "N", "N", "Si", "N", "Mo", "N", "Si", "N", "N", "Si", "N", "Mo", "N", "Si", "N", "N", "Si", "N", "Mo", "N", "Si", "N", "N", "Si", "N", "S", "S", "S", "Hf", "Hf", "Hf", "Si", "Si", "Si", "Si", "Si", "Si", "Hf", "Hf", "Hf", "S", "S", "S", "S", "S", "S", "Hf", "Hf", "Hf", "Si", "Si", "Si", "Si", "Si", "Si", "Hf", "Hf", "Hf", "S", "S", "S"], "positions_A": [[-5.835, 0.702, 28.15], [-5.837, 2.372, 29.411], [-5.837, 2.371, 31.145], [-4.392, 1.537, 31.65], [-5.836, 2.372, 26.891], [-5.836, 2.373, 25.156], [-4.392, 1.544, 24.646], [-2.948, 0.704, 28.147], [-2.949, 2.372, 29.409], [-2.948, 2.371, 31.144], [-1.504, 1.537, 31.65], [-2.949, 2.375, 26.883], [-2.944, 2.375, 25.142], [-1.497, 1.536, 24.659], [-4.391, 3.206, 28.147], [-4.392, 4.875, 29.409], [-4.393, 4.873, 31.144], [-2.948, 4.039, 31.65], [-4.392, 4.877, 26.882], [-4.391, 4.878, 25.141], [-2.943, 4.046, 24.647], [-0.058, 0.701, 28.152], [-0.059, 2.371, 29.412], [-0.059, 2.371, 31.146], [1.387, 1.537, 31.65], [-0.059, 2.37, 26.897], [-0.056, 2.37, 25.165], [1.385, 1.537, 24.658], [-1.504, 3.204, 28.151], [-1.505, 4.874, 29.411], [-1.504, 4.873, 31.145], [-0.058, 4.04, 31.65], [-1.504, 4.874, 26.892], [-1.5, 4.874, 25.157], [-0.056, 4.035, 24.668], [-2.409, 2.501, 21.358], [0.001, 0.006, 21.355], [-4.814, -0.002, 21.36], [-2.406, -0.001, 20.364], [0.001, 2.502, 20.362], [-4.814, 2.5, 20.364], [-1.204, 1.253, 18.233], [-6.019, 1.252, 18.233], [-3.612, -1.25, 18.233], [-3.612, 1.251, 18.233], [-1.204, 3.754, 18.233], [-6.019, -1.251, 18.233], [-2.408, 2.502, 16.093], [0.0, 0.0, 16.093], [-4.816, 0.0, 16.093], [-2.408, 0.0, 15.17], [0.0, 2.502, 15.17], [-4.816, 2.502, 15.17], [-2.408, 2.502, 13.2], [0.0, 0.0, 13.2], [-4.816, 0.0, 13.2], [-2.408, 0.0, 12.279], [0.0, 2.502, 12.279], [-4.816, 2.502, 12.279], [-1.204, 1.251, 10.136], [-6.019, 1.251, 10.136], [-3.612, -1.251, 10.136], [-3.612, 1.251, 10.136], [-1.204, 3.753, 10.136], [-6.019, -1.251, 10.136], [-2.408, 2.502, 8.007], [0.0, 0.0, 8.007], [-4.816, 0.0, 8.007], [-2.408, 0.0, 7.0], [0.0, 2.502, 7.0], [-4.816, 2.502, 7.0]]}, "structure_after_dft": {"cell_A": [[0.0, 5.004, 0.0], [-7.223, -2.502, 0.0], [0.0, 0.0, 38.65]], "symbols": ["Mo", "N", "Si", "N", "N", "Si", "N", "Mo", "N", "Si", "N", "N", "Si", "N", "Mo", "N", "Si", "N", "N", "Si", "N", "Mo", "N", "Si", "N", "N", "Si", "N", "Mo", "N", "Si", "N", "N", "Si", "N", "S", "S", "S", "Hf", "Hf", "Hf", "Si", "Si", "Si", "Si", "Si", "Si", "Hf", "Hf", "Hf", "S", "S", "S", "S", "S", "S", "Hf", "Hf", "Hf", "Si", "Si", "Si", "Si", "Si", "Si", "Hf", "Hf", "Hf", "S", "S", "S"], "positions_A": [[-5.842, 0.691, 28.141], [-5.842, 2.36, 29.386], [-5.843, 2.36, 31.121], [-4.398, 1.526, 31.616], [-5.843, 2.359, 26.898], [-5.844, 2.358, 25.164], [-4.399, 1.529, 24.662], [-2.954, 0.692, 28.139], [-2.954, 2.36, 29.385], [-2.954, 2.36, 31.12], [-1.51, 1.526, 31.616], [-2.953, 2.361, 26.892], [-2.952, 2.36, 25.156], [-1.506, 1.522, 24.67], [-4.398, 3.195, 28.139], [-4.398, 4.862, 29.384], [-4.398, 4.862, 31.12], [-2.954, 4.028, 31.616], [-4.398, 4.864, 26.892], [-4.399, 4.863, 25.156], [-2.952, 4.03, 24.662], [-0.064, 0.691, 28.143], [-0.064, 2.359, 29.386], [-0.065, 2.36, 31.121], [1.38, 1.526, 31.616], [-0.064, 2.357, 26.901], [-0.064, 2.355, 25.169], [1.378, 1.523, 24.67], [-1.51, 3.193, 28.142], [-1.51, 4.862, 29.386], [-1.509, 4.862, 31.121], [-0.065, 4.028, 31.617], [-1.509, 4.861, 26.898], [-1.508, 4.86, 25.165], [-0.064, 4.021, 24.676], [-2.409, 2.507, 21.385], [0.0, 0.013, 21.382], [-4.814, 0.003, 21.385], [-2.408, 0.004, 20.372], [0.0, 2.506, 20.37], [-4.815, 2.507, 20.372], [-1.204, 1.253, 18.233], [-6.019, 1.254, 18.234], [-3.611, -1.249, 18.234], [-3.612, 1.253, 18.236], [-1.204, 3.756, 18.236], [-6.019, -1.249, 18.236], [-2.408, 2.502, 16.075], [0.0, 0.0, 16.075], [-4.816, 0.0, 16.075], [-2.408, 0.0, 15.171], [0.0, 2.502, 15.171], [-4.816, 2.502, 15.171], [-2.408, 2.502, 13.224], [0.0, 0.0, 13.224], [-4.816, 0.0, 13.224], [-2.408, 0.0, 12.32], [0.0, 2.502, 12.32], [-4.816, 2.502, 12.32], [-1.204, 1.251, 10.161], [-6.019, 1.251, 10.161], [-3.612, -1.251, 10.161], [-3.612, 1.251, 10.161], [-1.204, 3.753, 10.161], [-6.019, -1.251, 10.161], [-2.408, 2.502, 8.025], [0.0, 0.0, 8.025], [-4.816, 0.0, 8.025], [-2.408, 0.0, 7.007], [0.0, 2.502, 7.007], [-4.816, 2.502, 7.007]]}}, {"contact_thickness": "2 layers", "contact_strains": [0.0448, 0.0054], "area_A2": 65.07, "weight": 0.351, "values": {"electron_barrier_eV": 1.253, "hole_barrier_eV": 1.124, "work_function_of_slab_underside_eV": 4.833, "vacuum_level_change_on_adding_sheet_eV": -0.098, "rigid_work_of_separation_J_per_m2": 0.309, "spacing_between_outer_planes_A": 3.265}, "largest_force_eV_per_A": 0.03, "structure_from_learned_potential": {"cell_A": [[0.0, 5.004, 0.0], [-13.002, -2.502, 0.0], [0.0, 0.0, 38.225]], "symbols": ["Mo", "N", "Si", "N", "N", "Si", "N", "Mo", "N", "Si", "N", "N", "Si", "N", "Mo", "N", "Si", "N", "N", "Si", "N", "Mo", "N", "Si", "N", "N", "Si", "N", "Mo", "N", "Si", "N", "N", "Si", "N", "Mo", "N", "Si", "N", "N", "Si", "N", "Mo", "N", "Si", "N", "N", "Si", "N", "Mo", "N", "Si", "N", "N", "Si", "N", "Mo", "N", "Si", "N", "N", "Si", "N", "S", "S", "S", "S", "S", "Hf", "Hf", "Hf", "Hf", "Hf", "Si", "Si", "Si", "Si", "Si", "Si", "Si", "Si", "Si", "Si", "Hf", "Hf", "Hf", "Hf", "Hf", "S", "S", "S", "S", "S", "S", "S", "S", "S", "S", "Hf", "Hf", "Hf", "Hf", "Hf", "Si", "Si", "Si", "Si", "Si", "Si", "Si", "Si", "Si", "Si", "Hf", "Hf", "Hf", "Hf", "Hf", "S", "S", "S", "S", "S"], "positions_A": [[-23.709, 0.707, 27.722], [-23.71, 2.375, 28.984], [-23.709, 2.373, 30.719], [-22.264, 1.539, 31.225], [-23.709, 2.379, 26.457], [-23.706, 2.379, 24.714], [-22.258, 1.542, 24.232], [-20.819, 0.705, 27.727], [-20.82, 2.374, 28.986], [-20.82, 2.373, 30.72], [-19.374, 1.539, 31.225], [-20.82, 2.374, 26.471], [-20.817, 2.374, 24.739], [-19.376, 1.542, 24.232], [-22.265, 3.208, 27.725], [-22.265, 4.877, 28.985], [-22.264, 4.875, 30.72], [-20.819, 4.042, 31.225], [-22.265, 4.878, 26.465], [-22.26, 4.879, 24.73], [-20.818, 4.039, 24.24], [-17.93, 0.708, 27.722], [-17.93, 2.375, 28.984], [-17.93, 2.373, 30.719], [-16.486, 1.539, 31.225], [-17.93, 2.378, 26.457], [-17.929, 2.379, 24.715], [-16.481, 1.546, 24.226], [-19.373, 3.208, 27.725], [-19.375, 4.877, 28.985], [-19.375, 4.875, 30.72], [-17.93, 4.041, 31.225], [-19.374, 4.878, 26.465], [-19.374, 4.88, 24.73], [-17.929, 4.052, 24.222], [-15.041, 0.705, 27.726], [-15.042, 2.374, 28.986], [-15.041, 2.373, 30.72], [-13.596, 1.539, 31.225], [-15.042, 2.374, 26.47], [-15.038, 2.375, 24.737], [-13.597, 1.538, 24.239], [-16.486, 3.209, 27.723], [-16.487, 4.877, 28.985], [-16.486, 4.875, 30.719], [-15.041, 4.041, 31.225], [-16.487, 4.879, 26.461], [-16.482, 4.881, 24.721], [-15.036, 4.04, 24.239], [-12.15, 0.707, 27.723], [-12.152, 2.375, 28.984], [-12.152, 2.373, 30.719], [-10.707, 1.539, 31.224], [-12.151, 2.377, 26.46], [-12.151, 2.379, 24.721], [-10.704, 1.55, 24.221], [-13.595, 3.207, 27.726], [-13.596, 4.876, 28.986], [-13.596, 4.875, 30.72], [-12.151, 4.041, 31.224], [-13.596, 4.876, 26.469], [-13.595, 4.878, 24.736], [-12.152, 4.049, 24.226], [-2.606, 2.504, 20.967], [0.008, 0.001, 20.967], [-7.8, 2.508, 20.963], [-5.199, -0.005, 20.971], [-10.401, -0.005, 20.971], [-2.599, -0.001, 20.023], [-12.995, -0.001, 20.023], [-7.798, -0.0, 20.022], [-5.197, 2.5, 20.022], [-10.398, 2.5, 20.022], [-1.298, 1.254, 17.922], [-11.7, 1.254, 17.92], [-6.499, 1.254, 17.92], [-3.899, 3.756, 17.92], [-9.1, -1.248, 17.92], [-3.901, 1.252, 17.92], [-1.3, 3.754, 17.921], [-9.101, 1.252, 17.92], [-6.501, -1.25, 17.92], [-11.701, -1.25, 17.92], [-2.6, 2.502, 15.806], [0.0, 0.0, 15.806], [-7.801, 2.502, 15.806], [-5.201, 0.0, 15.806], [-10.401, 0.0, 15.806], [-2.6, 0.0, 14.939], [-13.002, 0.0, 14.939], [-7.801, 0.0, 14.939], [-5.201, 2.502, 14.939], [-10.401, 2.502, 14.939], [-2.6, 2.502, 13.04], [0.0, 0.0, 13.04], [-7.801, 2.502, 13.04], [-5.201, 0.0, 13.04], [-10.401, 0.0, 13.04], [-2.6, 0.0, 12.176], [-13.002, 0.0, 12.176], [-7.801, 0.0, 12.176], [-5.201, 2.502, 12.176], [-10.401, 2.502, 12.176], [-1.3, 1.251, 10.056], [-11.702, 1.251, 10.056], [-6.501, 1.251, 10.056], [-3.9, 3.753, 10.056], [-9.101, -1.251, 10.056], [-3.9, 1.251, 10.056], [-1.3, 3.753, 10.056], [-9.101, 1.251, 10.056], [-6.501, -1.251, 10.056], [-11.702, -1.251, 10.056], [-2.6, 2.502, 7.948], [0.0, 0.0, 7.948], [-7.801, 2.502, 7.948], [-5.201, 0.0, 7.948], [-10.401, 0.0, 7.948], [-2.6, 0.0, 7.0], [-13.002, 0.0, 7.0], [-7.801, 0.0, 7.0], [-5.201, 2.502, 7.0], [-10.401, 2.502, 7.0]]}, "structure_after_dft": {"cell_A": [[0.0, 5.004, 0.0], [-13.002, -2.502, 0.0], [0.0, 0.0, 38.225]], "symbols": ["Mo", "N", "Si", "N", "N", "Si", "N", "Mo", "N", "Si", "N", "N", "Si", "N", "Mo", "N", "Si", "N", "N", "Si", "N", "Mo", "N", "Si", "N", "N", "Si", "N", "Mo", "N", "Si", "N", "N", "Si", "N", "Mo", "N", "Si", "N", "N", "Si", "N", "Mo", "N", "Si", "N", "N", "Si", "N", "Mo", "N", "Si", "N", "N", "Si", "N", "Mo", "N", "Si", "N", "N", "Si", "N", "S", "S", "S", "S", "S", "Hf", "Hf", "Hf", "Hf", "Hf", "Si", "Si", "Si", "Si", "Si", "Si", "Si", "Si", "Si", "Si", "Hf", "Hf", "Hf", "Hf", "Hf", "S", "S", "S", "S", "S", "S", "S", "S", "S", "S", "Hf", "Hf", "Hf", "Hf", "Hf", "Si", "Si", "Si", "Si", "Si", "Si", "Si", "Si", "Si", "Si", "Hf", "Hf", "Hf", "Hf", "Hf", "S", "S", "S", "S", "S"], "positions_A": [[-23.714, 0.697, 27.726], [-23.714, 2.364, 28.972], [-23.714, 2.364, 30.708], [-22.269, 1.53, 31.204], [-23.713, 2.366, 26.479], [-23.713, 2.365, 24.741], [-22.266, 1.527, 24.257], [-20.824, 0.695, 27.73], [-20.824, 2.364, 28.974], [-20.824, 2.364, 30.709], [-19.38, 1.53, 31.204], [-20.824, 2.361, 26.489], [-20.824, 2.36, 24.758], [-19.382, 1.528, 24.256], [-22.269, 3.198, 27.728], [-22.27, 4.866, 28.973], [-22.269, 4.866, 30.708], [-20.824, 4.032, 31.204], [-22.269, 4.866, 26.485], [-22.267, 4.865, 24.752], [-20.824, 4.025, 24.265], [-17.935, 0.697, 27.726], [-17.935, 2.364, 28.972], [-17.935, 2.364, 30.708], [-16.491, 1.53, 31.204], [-17.935, 2.366, 26.479], [-17.936, 2.365, 24.741], [-16.488, 1.532, 24.251], [-19.379, 3.198, 27.728], [-19.378, 4.866, 28.973], [-19.38, 4.866, 30.708], [-17.935, 4.032, 31.204], [-19.379, 4.866, 26.485], [-19.381, 4.865, 24.751], [-17.935, 4.037, 24.248], [-15.046, 0.695, 27.73], [-15.046, 2.364, 28.974], [-15.046, 2.364, 30.708], [-13.601, 1.53, 31.204], [-15.046, 2.362, 26.488], [-15.045, 2.361, 24.756], [-13.603, 1.524, 24.262], [-16.491, 3.198, 27.727], [-16.491, 4.866, 28.972], [-16.491, 4.866, 30.708], [-15.046, 4.032, 31.204], [-16.49, 4.867, 26.481], [-16.488, 4.867, 24.746], [-15.043, 4.026, 24.263], [-12.156, 0.696, 27.727], [-12.156, 2.364, 28.972], [-12.156, 2.364, 30.708], [-10.712, 1.53, 31.204], [-12.156, 2.365, 26.481], [-12.158, 2.364, 24.745], [-10.711, 1.535, 24.248], [-13.601, 3.197, 27.73], [-13.6, 4.866, 28.973], [-13.601, 4.866, 30.708], [-12.156, 4.032, 31.204], [-13.601, 4.864, 26.488], [-13.602, 4.863, 24.756], [-12.158, 4.034, 24.251], [-2.604, 2.511, 20.989], [0.003, 0.008, 20.99], [-7.801, 2.515, 20.988], [-5.199, 0.0, 20.992], [-10.404, 0.001, 20.992], [-2.602, 0.004, 20.027], [-13.0, 0.004, 20.027], [-7.801, 0.004, 20.026], [-5.2, 2.506, 20.029], [-10.403, 2.506, 20.029], [-1.3, 1.253, 17.924], [-11.701, 1.253, 17.923], [-6.5, 1.253, 17.924], [-3.9, 3.756, 17.923], [-9.101, -1.249, 17.923], [-3.901, 1.253, 17.926], [-1.3, 3.755, 17.926], [-9.102, 1.253, 17.926], [-6.501, -1.249, 17.926], [-11.702, -1.249, 17.925], [-2.6, 2.502, 15.787], [0.0, 0.0, 15.787], [-7.801, 2.502, 15.787], [-5.201, 0.0, 15.787], [-10.401, 0.0, 15.787], [-2.6, 0.0, 14.927], [-13.002, 0.0, 14.927], [-7.801, 0.0, 14.927], [-5.201, 2.502, 14.927], [-10.401, 2.502, 14.927], [-2.6, 2.502, 13.034], [0.0, 0.0, 13.034], [-7.801, 2.502, 13.034], [-5.201, 0.0, 13.034], [-10.401, 0.0, 13.034], [-2.6, 0.0, 12.174], [-13.002, 0.0, 12.174], [-7.801, 0.0, 12.174], [-5.201, 2.502, 12.174], [-10.401, 2.502, 12.174], [-1.3, 1.251, 10.037], [-11.702, 1.251, 10.037], [-6.501, 1.251, 10.037], [-3.9, 3.753, 10.037], [-9.101, -1.251, 10.037], [-3.9, 1.251, 10.037], [-1.3, 3.753, 10.037], [-9.101, 1.251, 10.037], [-6.501, -1.251, 10.037], [-11.702, -1.251, 10.037], [-2.6, 2.502, 7.934], [0.0, 0.0, 7.934], [-7.801, 2.502, 7.934], [-5.201, 0.0, 7.934], [-10.401, 0.0, 7.934], [-2.6, 0.0, 6.963], [-13.002, 0.0, 6.963], [-7.801, 0.0, 6.963], [-5.201, 2.502, 6.963], [-10.401, 2.502, 6.963]]}}], "run_times": ["starting structure from the learned potential PET-MAD, 2 runs (71 to 123 atoms): 64 to 94 s each on 16 vCPUs (AMD EPYC, Intel Xeon).", "r²SCAN+rVV10 relaxation in our DFT code (71 atoms): 349 s on 16 vCPUs (Intel Xeon).", "r²SCAN+rVV10 single point in our DFT code, 2 runs (71 to 123 atoms): 236 to 240 s each on 60 vCPUs (Intel Xeon).", "r²SCAN+rVV10 single points on the whole and its two parts in our DFT code (71 atoms): 109 s on 16 vCPUs (AMD EPYC).", "r²SCAN+rVV10 relaxation in our DFT code (123 atoms): 431 s on 60 vCPUs (Intel Xeon).", "r²SCAN+rVV10 single points on the whole and its two parts in our DFT code (123 atoms): 189 s on 60 vCPUs (Intel Xeon)."]}